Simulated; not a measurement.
{"material": "amorphous SiO₂/largely crystalline HfO₂ with an oxide layer of 50% Ba and 50% Rb", "family": "dipole layers between amorphous silica and largely crystalline hafnia", "design": {"dopant": "Ba", "codopant": "Rb", "share": 50}, "added_cations_1e14_per_cm2": {"Ba": 3.63, "Rb": 3.63}, "method": "Learned potentials made this structure. NEP89 quenched the two films, and PET-MAD relaxed them, and then, with every mass set to 25 u, melted the middle of the stack at 5000 K, held it at 3200 K for 4.5 ps, cooled it to 1400 K in 9 ps and then to 100 K, and relaxed it. r²SCAN at 500 eV (PAW, Γ point, dipole correction) then relaxed it for up to 12 steps, towards 0.12 eV/Å. Atoms tagged 0 stayed where the potentials put them, and those tagged 2 moved as one body. The undoped stacks' and crystalline oxides' values were calculated beforehand in the DFT code, with the same PAW files. A threshold shift is the vacuum step of a blank, which is the same stack with a layer of HfO₂, less this stack's.", "check_against_measurements": "This method missed its check: for six elements, differences between mean shifts were 0.32 V off, where 0.25 was allowed and predicting no change gives 0.44. That supports a large change's direction, and not its size. The other quantities are unchecked. No measured shift was compared for Ba. No measured shift was compared for Rb.", "limits": "There is no silicon channel, gate metal or fixed charge, and the layer was put at the interface by hand. The potentials have no explicit long-range electrostatics. PET-MAD's energies favour large dipoles more than r²SCAN's do, so it probably exaggerates differences between layers. The slab's free faces can set its gap. The melt's height is fixed by an assumed volume for each oxide, which the added thickness mostly repeats.", "note": "This is one small glass. Its step scatters from glass to glass by 0.6 to 1.2 V, depending on the layer, so only the mean of many is a prediction. A state's shares are as the DFT code divides it among the atoms, and another division would give other shares.", "zero_of_the_shifts": "The blank only adds HfO₂ to HfO₂, which should shift nothing, yet its vacuum step lies 0.26 ± 0.05 V from that of the stack with no layer, for an unknown cause. So the zero of these shifts is unsure by about that much, and those from the blank were mostly more negative than the measured ones.", "threshold_shift_of_all_cells_V": {"mean": -1.64, "standard_error": 0.106, "cells": 126, "mean_from_the_stack_with_no_layer": -1.378}, "r2SCAN": {"vacuum_step_hafnia_less_silica_eV": -0.206, "slab_gap_eV": 4.017, "highest_filled_state_shares": {"Si": 0.0, "O": 0.94, "Hf": 0.05, "Ba": 0.02, "Rb": 0.0}, "lowest_empty_state_shares": {"Si": 0.24, "O": 0.67, "Hf": 0.01, "Ba": 0.03, "Rb": 0.06}, "threshold_shift_V": -1.711, "largest_force_left_eV_per_angstrom": 0.192, "dopants": {"Ba": {"effective_coordination_number": 4.95, "oxygen_bond_angstrom": 2.617, "share_of_its_oxygens_on_Si": 0.4, "share_of_its_oxygens_on_Hf": 0.65}, "Rb": {"effective_coordination_number": 5.1, "oxygen_bond_angstrom": 2.93, "share_of_its_oxygens_on_Si": 0.5, "share_of_its_oxygens_on_Hf": 0.5}}, "Si_O_Si_bridges": 45, "oxygens_on_one_Si": 6, "O_O_bonds": 0}, "structure_from_the_learned_potentials": {"cell_angstrom": [10.5, 10.5, 30.0], "elements": "Si Si O O Si O Si O O O O O Si O O O Si O O O O Si O O Si O O O O O Si O O O O O O Si O O Si O O O Si O O O O O O Si O Si O O O Si O Si Si O Si Si Si Si Si O Si O Si O O O O Hf O Hf O O Hf O O Hf Hf Hf O Hf Hf O Hf O O O O O O O O Hf Hf O O O Hf Hf O Hf O O O O O Hf O O Hf Hf O O O Hf O O O O O Hf O O O Hf Hf O O O O Hf Hf Hf O O O O O Ba Rb O Ba O Rb Ba Ba O O Rb O Rb", "tags": "11101100101010010100111100111001100011101110011100100000011110100000011022212222111112112111122221212221221222112112221111211121112221221121212111111111111111", "positions_angstrom": [[0.482, 5.821, 12.987], [9.656, 3.353, 11.645], [9.724, 8.183, 9.828], [8.092, 8.083, 7.961], [0.0, 2.042, 8.984], [9.689, 6.757, 12.848], [3.524, 4.917, 7.986], [3.116, 3.634, 7.042], [1.393, 9.835, 10.105], [4.098, 6.416, 5.494], [2.852, 8.31, 12.64], [0.769, 2.7, 6.065], [10.267, 9.722, 9.912], [2.774, 8.664, 6.464], [2.64, 6.227, 7.627], [7.865, 1.565, 9.834], [5.498, 5.743, 6.127], [0.068, 2.636, 10.503], [1.29, 6.825, 5.539], [4.812, 10.078, 6.058], [4.165, 6.309, 11.603], [4.479, 4.86, 10.933], [1.131, 5.84, 14.421], [3.846, 9.974, 10.969], [6.309, 0.128, 6.253], [5.06, 5.32, 7.633], [1.499, 6.216, 11.752], [4.138, 3.806, 12.073], [3.508, 4.612, 9.6], [6.863, 2.955, 7.696], [2.055, 2.389, 7.022], [5.28, 1.995, 9.569], [2.858, 7.769, 9.981], [10.346, 6.828, 7.88], [1.585, 2.335, 8.58], [8.13, 5.674, 8.974], [9.473, 10.344, 11.173], [6.698, 9.662, 13.159], [7.005, 0.229, 11.97], [6.619, 6.899, 6.071], [8.264, 0.916, 11.262], [10.136, 0.458, 8.791], [7.588, 6.782, 11.336], [3.594, 10.123, 8.494], [2.75, 7.057, 6.234], [8.506, 4.327, 11.117], [6.026, 4.833, 10.457], [7.879, 8.557, 13.352], [6.418, 1.572, 5.493], [9.166, 7.465, 5.639], [6.4, 10.475, 14.499], [3.431, 10.082, 6.887], [10.021, 4.987, 6.128], [7.791, 7.989, 6.353], [2.642, 0.963, 6.523], [6.151, 4.342, 5.519], [6.517, 0.387, 7.838], [2.789, 7.14, 11.497], [0.082, 4.193, 12.673], [2.919, 9.366, 9.781], [3.958, 9.525, 12.547], [9.66, 3.036, 8.049], [7.508, 5.416, 10.474], [9.029, 7.041, 8.8], [10.364, 6.546, 6.269], [6.956, 3.012, 6.063], [6.589, 1.735, 8.723], [8.534, 3.008, 5.666], [9.867, 3.431, 6.474], [8.841, 2.092, 12.287], [8.074, 6.961, 12.925], [7.341, 9.453, 5.8], [5.986, 7.348, 24.5], [8.379, 9.097, 22.493], [3.179, 0.347, 24.448], [5.068, 0.293, 18.666], [5.657, 2.098, 22.689], [9.796, 0.344, 22.978], [5.986, 0.348, 24.501], [3.129, 9.098, 22.491], [8.219, 8.855, 20.334], [5.076, 2.891, 15.414], [6.392, 1.589, 19.635], [3.077, 2.303, 20.369], [4.684, 0.975, 15.414], [7.13, 9.097, 24.078], [4.482, 7.345, 20.902], [8.029, 2.306, 20.374], [4.544, 7.348, 22.974], [4.046, 8.907, 18.768], [2.908, 8.841, 20.412], [1.27, 9.708, 19.893], [7.264, 7.007, 19.844], [5.657, 5.597, 22.688], [3.128, 2.099, 22.491], [0.737, 0.344, 24.504], [3.128, 5.601, 22.492], [3.806, 2.09, 18.514], [8.427, 3.848, 24.452], [8.664, 5.587, 20.281], [1.882, 5.595, 24.079], [5.986, 3.849, 24.502], [0.407, 9.096, 22.691], [1.179, 3.361, 17.146], [7.131, 5.597, 24.079], [1.882, 2.095, 24.079], [9.712, 3.806, 20.877], [7.131, 2.096, 24.079], [0.736, 3.846, 24.507], [3.177, 3.847, 24.447], [6.088, 0.806, 17.01], [6.299, 7.636, 17.033], [8.378, 2.098, 22.494], [3.343, 5.638, 20.313], [2.037, 7.079, 20.022], [3.178, 7.348, 24.45], [9.794, 7.345, 22.979], [4.545, 3.848, 22.974], [3.978, 0.392, 20.689], [3.865, 0.29, 13.476], [3.666, 0.12, 16.949], [0.327, 3.628, 18.94], [0.406, 5.595, 22.692], [6.502, 9.415, 19.371], [9.287, 2.164, 18.778], [9.551, 7.376, 20.908], [0.406, 2.096, 22.694], [2.101, 1.478, 17.15], [4.355, 3.808, 20.872], [1.344, 1.769, 19.384], [0.738, 7.345, 24.504], [1.883, 9.094, 24.078], [9.794, 3.845, 22.98], [9.223, 9.168, 18.668], [8.427, 7.348, 24.453], [8.428, 0.346, 24.451], [4.455, 5.811, 18.646], [5.585, 7.526, 18.809], [4.546, 0.349, 22.976], [10.387, 0.294, 19.069], [5.656, 9.098, 22.688], [9.133, 0.33, 20.79], [8.378, 5.599, 22.494], [7.311, 4.135, 19.952], [9.744, 5.3, 18.603], [2.876, 3.945, 14.511], [9.378, 4.765, 15.823], [7.369, 5.955, 13.906], [5.791, 3.643, 17.941], [0.534, 0.277, 17.163], [0.987, 7.636, 17.613], [3.189, 1.963, 10.73], [7.848, 9.548, 16.529], [5.396, 8.782, 12.727], [1.973, 4.142, 19.988], [4.938, 7.007, 14.903], [2.648, 1.744, 15.3], [6.593, 3.338, 13.286]]}, "structure_after_r2SCAN": {"cell_angstrom": [10.5, 10.5, 30.0], "elements": "Si Si O O Si O Si O O O O O Si O O O Si O O O O Si O O Si O O O O O Si O O O O O O Si O O Si O O O Si O O O O O O Si O Si O O O Si O Si Si O Si Si Si Si Si O Si O Si O O O O Hf O Hf O O Hf O O Hf Hf Hf O Hf Hf O Hf O O O O O O O O Hf Hf O O O Hf Hf O Hf O O O O O Hf O O Hf Hf O O O Hf O O O O O Hf O O O Hf Hf O O O O Hf Hf Hf O O O O O Ba Rb O Ba O Rb Ba Ba O O Rb O Rb", "tags": "11101100101010010100111100111001100011101110011100100000011110100000011022212222111112112111122221212221221222112112221111211121112221221121212111111111111111", "positions_angstrom": [[0.564, 5.616, 13.055], [9.596, 3.243, 11.654], [9.734, 8.183, 9.812], [8.092, 8.083, 7.961], [0.001, 2.024, 8.977], [9.774, 6.606, 13.143], [3.524, 4.917, 7.986], [3.116, 3.634, 7.042], [1.386, 9.88, 10.086], [4.098, 6.416, 5.494], [2.757, 8.198, 12.58], [0.769, 2.7, 6.065], [10.266, 9.725, 9.891], [2.774, 8.664, 6.464], [2.64, 6.227, 7.627], [7.81, 1.469, 9.865], [5.498, 5.743, 6.127], [0.038, 2.546, 10.515], [1.29, 6.825, 5.539], [4.812, 10.078, 6.058], [4.093, 6.286, 11.485], [4.496, 4.832, 10.885], [1.38, 5.535, 14.407], [3.841, 9.886, 10.958], [6.309, 0.128, 6.253], [5.06, 5.32, 7.633], [1.418, 6.095, 11.716], [4.248, 3.778, 12.03], [3.491, 4.573, 9.575], [6.863, 2.955, 7.696], [2.055, 2.389, 7.022], [5.259, 2.002, 9.538], [2.717, 7.747, 9.925], [10.346, 6.828, 7.88], [1.585, 2.335, 8.58], [8.13, 5.674, 8.974], [9.483, 10.316, 11.166], [6.643, 9.465, 13.21], [7.025, 0.045, 12.04], [6.619, 6.899, 6.071], [8.218, 0.814, 11.292], [10.114, 0.445, 8.751], [7.77, 6.67, 11.394], [3.594, 10.123, 8.494], [2.75, 7.057, 6.234], [8.458, 4.171, 11.035], [6.025, 4.921, 10.382], [7.807, 8.342, 13.457], [6.418, 1.572, 5.493], [9.166, 7.465, 5.639], [6.238, 10.23, 14.546], [3.431, 10.082, 6.887], [10.021, 4.987, 6.128], [7.791, 7.989, 6.353], [2.642, 0.963, 6.523], [6.151, 4.342, 5.519], [6.517, 0.387, 7.838], [2.679, 7.048, 11.418], [0.007, 4.074, 12.682], [2.89, 9.344, 9.764], [3.9, 9.37, 12.519], [9.66, 3.036, 8.049], [7.543, 5.359, 10.475], [9.029, 7.041, 8.8], [10.364, 6.546, 6.269], [6.956, 3.012, 6.063], [6.589, 1.735, 8.723], [8.534, 3.008, 5.666], [9.867, 3.431, 6.474], [8.772, 1.999, 12.309], [8.149, 6.773, 13.012], [7.341, 9.453, 5.8], [5.472, 6.488, 24.493], [7.865, 8.237, 22.486], [2.665, -0.513, 24.44], [4.571, -0.528, 18.674], [5.143, 1.238, 22.682], [9.282, -0.516, 22.971], [5.472, -0.512, 24.493], [2.615, 8.239, 22.483], [7.739, 7.998, 20.269], [4.876, 2.462, 15.58], [5.928, 0.679, 19.705], [2.562, 1.48, 20.379], [4.364, 0.582, 15.467], [6.616, 8.237, 24.07], [3.972, 6.485, 20.863], [7.566, 1.402, 20.418], [4.03, 6.488, 22.966], [3.524, 8.089, 18.715], [2.411, 7.998, 20.401], [0.825, 8.919, 19.83], [6.753, 6.133, 19.704], [5.143, 4.737, 22.681], [2.614, 1.239, 22.484], [0.223, -0.516, 24.496], [2.614, 4.741, 22.484], [3.345, 1.319, 18.527], [7.913, 2.989, 24.445], [8.114, 4.739, 20.299], [1.368, 4.735, 24.071], [5.472, 2.989, 24.495], [-0.107, 8.236, 22.683], [0.732, 2.674, 17.223], [6.617, 4.737, 24.071], [1.368, 1.235, 24.071], [9.234, 2.952, 20.876], [6.617, 1.237, 24.071], [0.222, 2.986, 24.499], [2.663, 2.987, 24.439], [5.621, 0.136, 17.081], [5.645, 6.769, 16.9], [7.864, 1.239, 22.487], [2.798, 4.805, 20.294], [1.542, 6.266, 19.896], [2.664, 6.488, 24.442], [9.28, 6.485, 22.971], [4.031, 2.989, 22.967], [3.482, -0.454, 20.651], [3.729, 0.115, 13.462], [3.212, -0.595, 16.847], [-0.223, 2.809, 18.987], [-0.108, 4.736, 22.684], [6.025, 8.537, 19.216], [8.787, 1.311, 18.778], [9.002, 6.522, 20.893], [-0.108, 1.236, 22.686], [1.694, 0.749, 17.172], [3.839, 2.973, 20.85], [0.865, 0.957, 19.324], [0.224, 6.485, 24.496], [1.369, 8.234, 24.07], [9.28, 2.985, 22.972], [8.757, 8.335, 18.609], [7.913, 6.488, 24.446], [7.914, -0.514, 24.444], [3.859, 4.946, 18.549], [5.041, 6.674, 18.711], [4.032, -0.511, 22.968], [9.915, -0.536, 19.001], [5.143, 8.238, 22.68], [8.672, -0.554, 20.76], [7.864, 4.74, 22.486], [6.787, 3.236, 20.185], [9.107, 4.394, 18.589], [2.633, 3.817, 15.884], [9.1, 4.472, 15.819], [7.388, 5.702, 13.884], [5.475, 2.822, 18.123], [0.123, -0.481, 17.104], [1.21, 7.418, 17.15], [3.169, 1.941, 10.851], [7.272, 8.742, 16.554], [5.336, 8.623, 12.691], [1.433, 3.304, 20.046], [4.734, 6.296, 14.331], [2.429, 1.429, 15.48], [6.4, 2.98, 13.438]]}, "run_times": ["melt and quench of 2 cells with the learned potential PET-MAD, 64 runs (158 atoms): 2,030 to 7,822 s each on 4 vCPUs (AMD EPYC, Intel Xeon).", "r²SCAN relaxation, 126 runs (158 atoms): 132 to 1,208 s each on 16 vCPUs (AMD EPYC, Intel Xeon).", "HSE06 single point, 4 runs (158 atoms): 403 to 913 s each on 16 vCPUs (AMD EPYC, Intel Xeon)."]}